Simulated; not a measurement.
{"material": "amorphous SiO₂/largely crystalline HfO₂ with an oxide layer of Nb", "family": "dipole layers between amorphous silica and largely crystalline hafnia", "design": {"dopant": "Nb", "codopant": null, "share": 50}, "added_cations_1e14_per_cm2": {"Nb": 7.26}, "method": "Learned potentials made this structure. NEP89 quenched the two films, and PET-MAD relaxed them, and then, with every mass set to 25 u, melted the middle of the stack at 5000 K, held it at 3200 K for 4.5 ps, cooled it to 1400 K in 9 ps and then to 100 K, and relaxed it. r²SCAN at 500 eV (PAW, Γ point, dipole correction) then relaxed it for up to 12 steps, towards 0.12 eV/Å. Atoms tagged 0 stayed where the potentials put them, and those tagged 2 moved as one body. The undoped stacks' and crystalline oxides' values were calculated beforehand in the DFT code, with the same PAW files. A threshold shift is the vacuum step of a blank, which is the same stack with a layer of HfO₂, less this stack's.", "check_against_measurements": "This method missed its check: for six elements, differences between mean shifts were 0.32 V off, where 0.25 was allowed and predicting no change gives 0.44. That supports a large change's direction, and not its size. The other quantities are unchecked. No measured shift was compared for Nb.", "limits": "There is no silicon channel, gate metal or fixed charge, and the layer was put at the interface by hand. The potentials have no explicit long-range electrostatics. PET-MAD's energies favour large dipoles more than r²SCAN's do, so it probably exaggerates differences between layers. The slab's free faces can set its gap. The melt's height is fixed by an assumed volume for each oxide, which the added thickness mostly repeats.", "note": "This is one small glass. Its step scatters from glass to glass by 0.6 to 1.2 V, depending on the layer, so only the mean of many is a prediction. A state's shares are as the DFT code divides it among the atoms, and another division would give other shares.", "zero_of_the_shifts": "The blank only adds HfO₂ to HfO₂, which should shift nothing, yet its vacuum step lies 0.26 ± 0.05 V from that of the stack with no layer, for an unknown cause. So the zero of these shifts is unsure by about that much, and those from the blank were mostly more negative than the measured ones. This layer's mean shift is negative from the blank and positive from the stack with no layer, so the calculation doesn't show which way it moves a threshold.", "threshold_shift_of_all_cells_V": {"mean": -0.194, "standard_error": 0.054, "cells": 128, "mean_from_the_stack_with_no_layer": 0.071}, "r2SCAN": {"vacuum_step_hafnia_less_silica_eV": -0.863, "slab_gap_eV": 2.932, "highest_filled_state_shares": {"O": 0.95, "Si": 0.0, "Hf": 0.05, "Nb": 0.0}, "lowest_empty_state_shares": {"O": 0.33, "Si": 0.01, "Hf": 0.02, "Nb": 0.65}, "threshold_shift_V": -0.105, "largest_force_left_eV_per_angstrom": 0.065, "dopants": {"Nb": {"effective_coordination_number": 4.53, "oxygen_bond_angstrom": 1.908, "share_of_its_oxygens_on_Si": 0.12, "share_of_its_oxygens_on_Hf": 0.76}}, "Si_O_Si_bridges": 44, "oxygens_on_one_Si": 8, "O_O_bonds": 0}, "structure_from_the_learned_potentials": {"cell_angstrom": [10.5, 10.5, 30.0], "elements": "O O O Si O O Si O O Si Si Si O O Si Si O Si O Si O Si Si Si O O Si O Si O O O Si Si O O Si O O Si O O Si O O O O O O O O O O Si O Si Si O O Si O O O O O O O O Si O O O O Hf Hf O O O O O O O O Hf Hf O O Hf O O O Hf O O O O Hf Hf O O O O Hf O Hf O O O Hf O Hf Hf O O O O O Hf Hf Hf O O O Hf Hf O O Hf O Hf O O O Hf O Hf O O O O Hf O Hf O O O O Nb Nb Nb O Nb O Nb O O O O O O O O O Nb Nb O O O O Nb O O", "tags": "0110111100111100010000100000110111010111101111010000110011100111100010102121122122212112121111111122221112222122121112211221221112222211211222111111111111111111111111111111", "positions_angstrom": [[9.99, 1.163, 5.453], [4.605, 2.788, 13.24], [3.019, 8.902, 13.117], [6.334, 0.602, 7.242], [10.429, 4.302, 9.498], [9.304, 8.045, 12.055], [5.965, 6.443, 13.942], [0.99, 9.262, 11.471], [8.33, 4.993, 7.945], [7.31, 4.896, 9.209], [0.042, 2.651, 9.333], [3.806, 7.437, 9.436], [10.104, 8.373, 9.441], [10.029, 4.253, 11.933], [10.016, 8.405, 7.833], [2.273, 7.023, 7.063], [2.165, 5.665, 6.165], [6.229, 7.175, 10.877], [5.89, 4.426, 8.529], [10.462, 2.546, 6.242], [2.137, 4.033, 8.234], [7.879, 7.685, 6.019], [2.537, 3.389, 9.715], [8.198, 4.75, 6.328], [9.816, 9.944, 7.332], [5.176, 10.099, 6.69], [4.969, 8.501, 6.912], [7.59, 0.715, 6.224], [4.273, 1.155, 10.568], [7.24, 6.373, 9.894], [8.616, 7.689, 7.457], [3.948, 2.674, 10.069], [8.85, 3.205, 11.336], [0.001, 8.081, 10.967], [2.608, 6.528, 8.588], [7.697, 3.941, 10.473], [9.007, 10.452, 6.007], [6.874, 5.29, 14.571], [1.478, 2.168, 9.885], [6.032, 10.202, 9.904], [3.509, 8.908, 19.039], [3.49, 7.952, 6.468], [9.398, 8.012, 13.689], [6.371, 8.799, 10.646], [9.423, 2.064, 10.32], [3.147, 0.465, 11.528], [8.546, 9.016, 5.256], [4.426, 5.899, 13.855], [6.987, 0.029, 8.607], [0.841, 7.789, 7.112], [8.214, 6.169, 5.485], [1.482, 3.083, 5.881], [3.098, 8.535, 10.37], [2.596, 9.421, 11.642], [6.249, 7.796, 6.174], [5.566, 3.624, 7.13], [0.562, 4.977, 10.854], [4.746, 6.597, 10.444], [6.212, 7.633, 19.201], [2.477, 4.132, 6.649], [10.492, 2.224, 7.824], [6.464, 6.863, 12.439], [1.835, 10.089, 16.04], [4.508, 0.095, 9.34], [2.128, 4.487, 10.864], [5.664, 2.043, 7.442], [4.088, 3.887, 6.502], [4.992, 8.235, 8.501], [6.788, 9.155, 15.038], [6.736, 4.058, 6.081], [0.616, 6.566, 10.995], [9.41, 3.754, 5.898], [3.523, 0.43, 22.731], [9.06, 0.421, 20.611], [2.111, 5.686, 23.215], [2.383, 7.645, 16.678], [2.224, 4.099, 19.024], [8.732, 2.188, 24.695], [8.734, 9.184, 24.696], [2.172, 6.039, 21.13], [0.996, 0.437, 22.93], [6.247, 3.938, 22.931], [0.674, 9.188, 24.742], [6.027, 5.598, 19.167], [10.028, 0.436, 24.322], [9.313, 0.855, 15.875], [0.378, 1.536, 14.049], [2.112, 9.186, 23.216], [4.793, 5.667, 20.915], [8.733, 5.688, 24.698], [7.29, 9.54, 16.545], [6.277, 2.11, 19.338], [7.599, 2.115, 20.888], [7.178, 2.143, 14.906], [4.846, 9.203, 21.117], [3.48, 1.553, 15.263], [3.63, 7.423, 20.571], [3.624, 4.303, 14.603], [8.775, 7.431, 22.738], [3.482, 9.184, 24.689], [8.776, 0.432, 22.739], [0.673, 2.188, 24.743], [3.491, 0.318, 20.46], [10.154, 9.107, 17.499], [7.099, 4.026, 16.161], [6.248, 0.439, 22.93], [3.522, 3.934, 22.732], [0.994, 3.936, 22.927], [4.775, 7.436, 24.317], [1.278, 7.288, 18.986], [7.363, 9.188, 23.223], [2.11, 2.188, 23.215], [7.504, 9.412, 21.139], [5.921, 2.187, 24.744], [7.48, 4.842, 20.329], [4.688, 2.087, 20.787], [9.878, 0.975, 18.715], [4.775, 0.436, 24.316], [10.028, 3.936, 24.321], [0.954, 2.305, 19.234], [2.259, 2.216, 20.948], [0.997, 7.436, 22.929], [6.248, 7.438, 22.932], [3.698, 3.86, 20.583], [4.775, 3.936, 24.316], [5.922, 5.686, 24.744], [5.92, 7.796, 14.88], [1.808, 9.081, 18.018], [8.146, 8.918, 14.172], [7.362, 2.188, 23.222], [3.48, 2.185, 24.686], [3.482, 5.688, 24.687], [0.675, 5.686, 24.742], [10.027, 7.436, 24.321], [2.042, 0.512, 18.992], [0.434, 7.448, 20.821], [3.524, 7.432, 22.731], [5.159, 0.388, 19.099], [2.158, 8.929, 21.156], [8.772, 3.935, 22.739], [7.362, 5.687, 23.224], [5.922, 9.189, 24.743], [2.058, 8.284, 14.745], [9.986, 5.664, 20.933], [5.1, 3.785, 19.05], [0.546, 5.53, 16.707], [3.87, 6.305, 18.716], [9.086, 2.13, 14.413], [2.335, 5.729, 17.85], [1.62, 1.418, 15.534], [10.059, 9.189, 20.54], [5.288, 1.749, 14.551], [8.417, 2.379, 12.647], [9.181, 4.022, 20.58], [5.165, 3.405, 15.69], [10.165, 2.22, 20.918], [5.847, 0.903, 11.075], [1.65, 3.739, 14.594], [7.186, 2.619, 17.663], [9.516, 6.471, 14.257], [9.948, 3.783, 18.953], [3.218, 4.998, 16.45], [1.191, 2.26, 17.041], [6.198, 9.339, 19.802], [0.357, 5.23, 14.953], [9.245, 3.782, 15.231], [5.852, 10.391, 14.454], [7.643, 0.074, 19.017], [0.247, 8.72, 14.236], [8.886, 10.374, 17.402], [6.871, 5.465, 17.413], [1.722, 6.336, 14.305]]}, "structure_after_r2SCAN": {"cell_angstrom": [10.5, 10.5, 30.0], "elements": "O O O Si O O Si O O Si Si Si O O Si Si O Si O Si O Si Si Si O O Si O Si O O O Si Si O O Si O O Si O O Si O O O O O O O O O O Si O Si Si O O Si O O O O O O O O Si O O O O Hf Hf O O O O O O O O Hf Hf O O Hf O O O Hf O O O O Hf Hf O O O O Hf O Hf O O O Hf O Hf Hf O O O O O Hf Hf Hf O O O Hf Hf O O Hf O Hf O O O Hf O Hf O O O O Hf O Hf O O O O Nb Nb Nb O Nb O Nb O O O O O O O O O Nb Nb O O O O Nb O O", "tags": "0110111100111100010000100000110111010111101111010000110011100111100010102121122122212112121111111122221112222122121112211221221112222211211222111111111111111111111111111111", "positions_angstrom": [[9.99, 1.163, 5.453], [4.418, 2.671, 13.081], [2.856, 8.918, 13.134], [6.334, 0.602, 7.242], [10.405, 4.297, 9.502], [9.119, 8.1, 11.915], [5.668, 6.348, 13.827], [0.918, 9.247, 11.456], [8.33, 4.993, 7.945], [7.31, 4.896, 9.209], [0.025, 2.647, 9.334], [3.788, 7.44, 9.427], [10.108, 8.371, 9.42], [9.971, 4.236, 11.938], [10.016, 8.405, 7.833], [2.273, 7.023, 7.063], [2.165, 5.665, 6.165], [6.186, 7.159, 10.841], [5.89, 4.426, 8.529], [10.462, 2.546, 6.242], [2.137, 4.033, 8.234], [7.879, 7.685, 6.019], [2.516, 3.397, 9.726], [8.198, 4.75, 6.328], [9.816, 9.944, 7.332], [5.176, 10.099, 6.69], [4.969, 8.501, 6.912], [7.59, 0.715, 6.224], [4.24, 1.144, 10.562], [7.238, 6.374, 9.89], [8.616, 7.689, 7.457], [3.922, 2.67, 10.07], [8.798, 3.191, 11.316], [-0.086, 8.081, 10.956], [2.608, 6.528, 8.588], [7.672, 3.932, 10.443], [9.007, 10.452, 6.007], [6.557, 5.175, 14.439], [1.458, 2.176, 9.894], [6.005, 10.194, 9.892], [3.102, 8.968, 18.856], [3.49, 7.952, 6.468], [9.049, 8.047, 13.549], [6.321, 8.786, 10.632], [9.402, 2.056, 10.314], [3.096, 0.442, 11.492], [8.546, 9.016, 5.256], [4.143, 5.774, 13.677], [6.987, 0.029, 8.607], [0.841, 7.789, 7.112], [8.214, 6.169, 5.485], [1.482, 3.083, 5.881], [3.078, 8.508, 10.391], [2.526, 9.41, 11.629], [6.249, 7.796, 6.174], [5.566, 3.624, 7.13], [0.513, 4.974, 10.865], [4.724, 6.555, 10.384], [5.804, 7.703, 18.968], [2.477, 4.132, 6.649], [10.492, 2.224, 7.824], [6.317, 6.825, 12.404], [1.483, 10.146, 15.937], [4.484, 0.096, 9.318], [2.082, 4.494, 10.874], [5.664, 2.043, 7.442], [4.088, 3.887, 6.502], [4.992, 8.235, 8.501], [6.416, 9.081, 14.886], [6.736, 4.058, 6.081], [0.514, 6.56, 11.025], [9.41, 3.754, 5.898], [2.969, 0.511, 22.536], [8.542, 0.477, 20.442], [1.557, 5.768, 23.02], [1.969, 7.679, 16.53], [1.74, 4.192, 18.822], [8.177, 2.269, 24.5], [8.179, 9.265, 24.501], [1.663, 6.081, 20.946], [0.442, 0.518, 22.735], [5.693, 4.019, 22.736], [0.12, 9.269, 24.547], [5.539, 5.678, 18.953], [9.473, 0.517, 24.128], [9.063, 0.834, 15.788], [0.056, 1.579, 13.899], [1.558, 9.267, 23.021], [4.314, 5.758, 20.734], [8.178, 5.769, 24.503], [6.947, 9.487, 16.371], [5.768, 2.205, 19.182], [7.096, 2.187, 20.708], [6.867, 2.044, 14.786], [4.345, 9.268, 20.94], [3.06, 1.691, 15.06], [3.115, 7.485, 20.399], [3.323, 4.217, 14.5], [8.221, 7.512, 22.543], [2.928, 9.265, 24.494], [8.221, 0.513, 22.544], [0.119, 2.268, 24.548], [3.013, 0.417, 20.3], [9.748, 9.098, 17.412], [6.793, 3.996, 16.061], [5.694, 0.52, 22.735], [2.968, 4.015, 22.537], [0.44, 4.018, 22.732], [4.221, 7.518, 24.122], [0.883, 7.34, 18.827], [6.809, 9.269, 23.028], [1.556, 2.269, 23.02], [6.956, 9.51, 20.947], [5.367, 2.268, 24.549], [6.956, 4.871, 20.121], [4.178, 2.184, 20.636], [9.42, 1.007, 18.569], [4.22, 0.517, 24.121], [9.473, 4.017, 24.126], [0.45, 2.375, 19.067], [1.743, 2.318, 20.752], [0.442, 7.517, 22.734], [5.694, 7.519, 22.737], [3.188, 3.965, 20.398], [4.221, 4.017, 24.121], [5.368, 5.767, 24.549], [5.601, 7.683, 14.79], [1.39, 9.148, 17.881], [7.744, 8.916, 13.953], [6.808, 2.269, 23.027], [2.926, 2.266, 24.491], [2.928, 5.769, 24.492], [0.121, 5.766, 24.547], [9.473, 7.517, 24.126], [1.571, 0.568, 18.837], [-0.076, 7.503, 20.617], [2.97, 7.513, 22.536], [4.664, 0.485, 18.921], [1.636, 8.993, 20.947], [8.218, 4.016, 22.544], [6.808, 5.768, 23.029], [5.367, 9.27, 24.548], [1.68, 8.346, 14.636], [9.461, 5.734, 20.735], [4.593, 3.861, 18.861], [0.175, 5.559, 16.492], [3.438, 6.373, 18.532], [8.75, 2.102, 14.344], [1.921, 5.793, 17.634], [1.228, 1.467, 15.414], [9.533, 9.241, 20.363], [4.963, 1.68, 14.461], [8.192, 2.396, 12.558], [8.663, 4.074, 20.406], [4.859, 3.332, 15.592], [9.654, 2.289, 20.755], [5.811, 0.881, 11.067], [1.321, 3.798, 14.412], [6.772, 2.596, 17.534], [9.131, 6.5, 14.083], [9.438, 3.825, 18.772], [2.879, 5.036, 16.275], [0.779, 2.344, 16.895], [5.676, 9.402, 19.588], [0.006, 5.262, 14.729], [8.922, 3.763, 15.14], [5.434, 10.302, 14.354], [7.167, 0.102, 18.82], [-0.142, 8.783, 14.157], [8.479, 10.357, 17.278], [6.478, 5.454, 17.254], [1.322, 6.435, 14.119]]}, "run_times": ["melt and quench of 2 cells with the learned potential PET-MAD, 64 runs (172 atoms): 2,460 to 5,323 s each on 4 vCPUs (AMD EPYC, Intel Xeon).", "r²SCAN relaxation, 128 runs (172 atoms): 103 to 619 s each on 16 vCPUs (AMD EPYC, Intel Xeon).", "HSE06 single point, 4 runs (172 atoms): 422 to 573 s each on 16 vCPUs (AMD EPYC)."]}